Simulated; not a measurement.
{"formula": "Ti5MnCo4", "space_group": "P4/mmm", "property": "relaxed structure and formation energy", "method": {"name": "r²SCAN", "program": "dft", "known_error": "On magnetic metals in our tests, it missed measured formation enthalpies by 0.08 eV per atom and volumes by 2% on average. Its competing phases and elements may have used any of our builds. Put on one zero, their energies agreed within 0.13 meV per atom in nine of ten, but about one magnetic run in fifty ended in another state."}, "notes": ["A learned potential took the relaxation's first steps, and DFT finished it. No distortion of lower symmetry was looked for, except any that an order of spins or orbitals brings, so the crystal may be unstable against one.", "The hull is built from a list of measured and predicted phases of these elements, in the same method. Most of those were relaxed by a learned potential and then loosely by DFT, which in a few left the potential's cell as it was.", "In our tests the cohesive energies of 22 transition metals missed by 0.4 eV per atom on average, and a compound carries its elements' errors in proportion.", "The states at the Fermi level are averaged over about 0.1 eV.", "A label such as Ti1 counts that element's sites, in the structure's order.", "The formation energy is relative to ω-Ti (lower in r²SCAN than its usual form), antiferromagnetic δ-Mn (lower in r²SCAN than its usual form) and ferromagnetic fcc Co (lower in r²SCAN than its usual form).", "Our list of phases has no other structure of this formula, so none was compared.", "r²SCAN puts the magnetic metals Cr, Fe and Co too low in energy beside many of their compounds, so one that has been made can seem unstable, most of all where that element is among its competing phases. In our tests, the formation energies of CoSb, Co₂P, Zr₂Co, HfCo₂, FeGe, FeSi and Cr₃Si lay about 0.1 to 0.2 eV per atom above measured ones, but those of Pt's alloys with Cr or Fe (CrPt₃, FePt, FePt₃ and Fe₃Pt) lay about as far below.", "r²SCAN can give a metal moments that are too large, or that the real one lacks, and can choose the wrong order."], "caution": "Some of these results are doubtful; see the notes after them.", "structure": {"cell": {"a": 2.979, "c": 14.892}, "sites": [["Ti", "1a", 0, 0, 0], ["Ti", "2g", 0, 0, 0.2016], ["Ti", "2g", 0, 0, 0.404], ["Mn", "1d", 0.5, 0.5, 0.5], ["Co", "2h", 0.5, 0.5, 0.1007], ["Co", "2h", 0.5, 0.5, 0.2993]], "relaxed_in": "r²SCAN", "before_relaxation": {"source": "a calculated one from the Alexandria database", "space_group": "P4/mmm", "cell": {"a": 2.992, "c": 14.607}, "sites": [["Ti", "1a", 0, 0, 0], ["Ti", "2g", 0, 0, 0.1999], ["Ti", "2g", 0, 0, 0.402], ["Mn", "1d", 0.5, 0.5, 0.5], ["Co", "2h", 0.5, 0.5, 0.0996], ["Co", "2h", 0.5, 0.5, 0.2967]]}}, "values": {"formation_energy_eV_per_atom": -0.361, "energy_above_hull_meV_per_atom": 0, "cohesive_energy_eV_per_atom": 4.92, "band_gap_eV": 0.0, "states_at_fermi_level_per_eV_per_atom": 0.49, "unenhanced_sommerfeld_coefficient_mJ_per_K2_per_mol_of_atoms": 1.16, "density_g_per_cm3": 6.66, "volume_Å3_per_atom": 13.22, "magnetic_order": "ferromagnetic", "kind_of_order_is_decided_in_this_method": false, "net_moment_μB_per_formula_unit": 2.89, "dimensions_of_bonding": 3, "is_polar": false, "nearest_neighbours_Å": {"Ti–Mn": 2.55, "Ti–Co": 2.56}, "neighbours": {"Ti1": "8 Co at 2.59 Å and 6 Ti (4 at 2.98 and 2 at 3.00 Å)", "Ti2": "8 Co (4 at 2.56 and 4 at 2.59 Å) and 6 Ti (4 at 2.98, 1 at 3.00 and 1 at 3.01 Å)", "Ti3": "4 Mn at 2.55 Å, 4 Co at 2.62 Å and 6 Ti (1 at 2.86, 4 at 2.98 and 1 at 3.01 Å)", "Mn": "8 Ti at 2.55 Å, 4 Mn at 2.98 Å and 2 Co at 2.99 Å", "Co1": "8 Ti at 2.59 Å and 6 Co (1 at 2.96, 4 at 2.98 and 1 at 3.00 Å)", "Co2": "8 Ti (4 at 2.56 and 4 at 2.62 Å), 5 Co (1 at 2.96 and 4 at 2.98 Å) and 1 Mn at 2.99 Å"}, "lowest_mixture_of_other_formulas": [{"formula": "Ti4MnCo3", "space_group": "P4/mmm", "share_of_atoms": 0.8, "formation_energy_eV_per_atom": -0.349, "structure_is_from": "Alexandria"}, {"formula": "TiCo", "space_group": "Pm-3m", "share_of_atoms": 0.2, "formation_energy_eV_per_atom": -0.408, "structure_is_from": "the Materials Project"}], "energy_above_that_mixture_meV_per_atom": 0}, "notes_on_the_results": {"notes": ["The relaxed crystal is itself among the listed phases, one from Alexandria.", "The magnetic order is undecided, since the lowest states are too close to rank with confidence."]}, "run_times": {"relaxation_and_ground_state": ["The learned potential PET-OMat, first guess at the structure, which DFT may not use (10 atoms): 8 s on 4 vCPUs (AMD EPYC).", "r²SCAN single point, 17 runs (10 atoms): from 15 s (507 k-points, light settings) to 57 s (507 k-points, spin-polarised, light settings) on 4 vCPUs, summing to 7.8 min.", "r²SCAN single point, 11 runs (spin-polarised): from 13 s (20 atoms, 200 k-points, light settings) to 1.9 min (40 atoms, 128 k-points, light settings) on 16 vCPUs, summing to 5.4 min.", "r²SCAN relaxation, 7 runs (spin-polarised): from 17 s (10 atoms, 324 k-points, 5 steps) to 60 s (20 atoms, 338 k-points, 5 steps) on 16 vCPUs (AMD EPYC), summing to 4.1 min.", "r²SCAN single point, 4 runs (10 atoms, spin-polarised, light settings): from 45 s (507 k-points) to 85 s (392 k-points) on 4 vCPUs (AMD EPYC), summing to 4.4 min.", "r²SCAN single point (20 atoms, 200 k-points, spin-polarised, light settings): 26 s on 16 vCPUs (AMD EPYC).", "r²SCAN single point with band energies (10 atoms, 676 k-points, bands at 169 k-points, spin-polarised): 22 s on 16 vCPUs (AMD EPYC).", "Together these used 3.6 vCPU-hours."]}}